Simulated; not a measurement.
{"title": "Diffusion of Ag through V₂N, by V vacancies", "series": ["Ag in conducting nitrides, on a metal's site", "Guests in V₂N, on the V site"], "method": "Plane-wave PAW DFT in our DFT code, in a neutral periodic cell of the ideal crystal, of fixed size, at 0 K, with no zero-point energy or spin–orbit coupling. The learned potential PET-MAD-S 1.6 proposed starting structures, and gives none of the values. r²SCAN relaxed them with quicker settings: a 2×2×2 k-mesh, a smearing of 0.2 eV, coarser grids, larger cores for a host's late metals, and plane waves that fade out around 390 eV. r²SCAN's energies are single points at those structures, on a 6×6×6 mesh (interpolated from a coarser one) with that cutoff at 510 eV and a search for lower electronic and magnetic states, and are extrapolated from a smearing of 0.1 eV to none. PBEsol, RPBE and optB86b-vdW gave single points on the coarse mesh, with spin only where r²SCAN has moments and with those structures stretched to each one's own lattice, and take r²SCAN's correction for the mesh. ", "search": "The potential found 26 forms and tried 101 paths between them. r²SCAN then made 19 relaxations, screened the saddles that could matter by single points, and made 24 climbing-image elastic bands, from bent starts. No saddle's vibrations were calculated. The search allows one vacancy, within 5.0 Å of the guest, and at most one host atom on a wrong site, so it leaves out clusters of vacancies. This is diffusion through the perfect lattice, while in a real film grain boundaries are often much faster.", "definitions": "The migration barrier is the highest saddle of the lowest path found on which the guest can travel without end, over the defect's lowest form. The pair has to travel as a whole, so the vacancy must also get round the guest, or leave it and come back. A binding energy is positive where the two attract. The activation energies are the highest saddle over the lone guest on its site, with and without the cost of making the vacancy, and hold at low temperature while few guests are paired. But where a vacancy costs less than the binding energy, most guests on these sites are paired in equilibrium, so the one with equilibrium vacancies counts from the pair, and equals the migration barrier. Clusters aren't allowed for. A guest that prefers another sort of site has to pay that difference too. A removed host atom goes to a reservoir at either of two limits. Each is where the host meets that pure element (body-centred cubic V; N₂ gas) or, if that comes first, where the other element's vacancies cost nothing. Each method has its own limits, which are named as in r²SCAN. These are outer bounds, which ignore antisites, the host's other compounds and any that the guest would form. A relaxation volume is by how much the defect would swell the crystal at a fixed shape (which the bulk modulus also assumes), and directions are on the conventional cell's three axes.", "known_errors": "Against measurements, the main method's activation energies with equilibrium vacancies, taken at a pure element's chemical potential or midway between the two and not at these records' narrower limits, were 51% off on average (2.25 eV, and at worst 101% too high, for Mo in MoSi₂) for 10 cases in TiC, ZrC, NbC, NiAl, MoSi₂, TiSi₂, CoSi₂ and TiN, and 9 were too high. That misses our mark for the values. The other functionals erred alike. The cell's size and the search's limits explain a part. The rest, which wasn't tested, is probably that real samples are off stoichiometry, and diffuse by clusters of defects or along boundaries. So diffusion in a real film may be many decades faster. The barrier wasn't checked apart from the other terms. In tests, a final mesh 1.6 times as dense moved 9 barriers by 0.01 eV on average (0.4% of their size, and 0.03 eV at most), and 21 vacancies' formation energies by 0.03 eV on average (1.4% of their size, and 0.13 eV at most). Cells of twice the size moved 14 barriers by 0.09 eV on average (3.0% of their size, and 0.39 eV at most), and 12 vacancies' formation energies by 0.07 eV on average (2.3% of their size, and 0.29 eV at most). VASP in our DFT code's place moved 7 barriers by 0.01 eV on average (0.3% of their size, and 0.02 eV at most), and 4 vacancies' formation energies by 0.01 eV on average (0.3% of their size, and 0.02 eV at most). The search can miss a lower path or form. Of 53 routes that a test searched again, twice as hard and with other potentials, 4 ended with a saddle or a resting form over 0.1 eV lower, and 2 with one that much higher, by up to 23% of the barrier. Binding energies are less sure in proportion. The denser mesh moved 7 of them by 0.03 eV on average (9% of their size, and 0.06 eV at most), and the larger cells moved 10 by 0.04 eV (10%, and 0.14 eV at most).", "host": {"name": "V₂N", "structure": "ε-Fe₂N type, a hexagonal metal with half its octahedral holes filled", "space_group": "P-31m (162)", "r²SCAN lattice constants, Å": [4.876, 4.876, 4.515], "r²SCAN bulk modulus, GPa": 287, "supercell": "108 sites, at least 10.75 Å from their images", "formation energy, eV per atom": {"r²SCAN": -1.1, "PBEsol": -1.12, "RPBE": -0.85, "optB86b-vdW": -1.1}, "r²SCAN mean Bader charges, e": {"V": 0.89, "N": -1.79}, "r²SCAN chemical potentials, in eV from the pure elements'": {"V-rich": {"V": 0.0, "N": -3.29}, "N-rich": {"V": -1.64, "N": 0.0}}}, "values": {"migration barrier, eV": {"r²SCAN": 2.88, "PBEsol": 2.83, "RPBE": 2.77, "optB86b-vdW": 2.74}, "vacancy's formation energy, eV": {"against pure V": {"r²SCAN": 2.77, "PBEsol": 3.0, "RPBE": 2.48, "optB86b-vdW": 2.88}, "V-rich": {"r²SCAN": 2.77, "PBEsol": 3.0, "RPBE": 2.48, "optB86b-vdW": 2.88}, "N-rich": {"r²SCAN": 1.13, "PBEsol": 1.31, "RPBE": 1.21, "optB86b-vdW": 1.23}}, "activation energy with equilibrium vacancies, eV": {"V-rich": {"r²SCAN": 5.07, "PBEsol": 5.3, "RPBE": 4.73, "optB86b-vdW": 5.06}, "N-rich": {"r²SCAN": 3.42, "PBEsol": 3.61, "RPBE": 3.46, "optB86b-vdW": 3.42}}, "binding energy of the lowest pair, eV": {"r²SCAN": 0.58, "PBEsol": 0.53, "RPBE": 0.53, "optB86b-vdW": 0.56}, "activation energy at a fixed concentration of vacancies, eV": {"r²SCAN": 2.3, "PBEsol": 2.3, "RPBE": 2.24, "optB86b-vdW": 2.18}, "r²SCAN binding energy of a pair 4.87 Å apart, partly with the quicker settings, eV": 0.03, "the path's highest hop that moves the guest": {"in which": "the guest moves 3.08 Å", "its top over the lowest pair, eV": {"r²SCAN": 1.4, "PBEsol": 1.45, "RPBE": 1.36, "optB86b-vdW": 1.42}}, "directions": "That barrier is for travel in all three dimensions.", "agreement": "r²SCAN, PBEsol, RPBE and optB86b-vdW put the migration barrier from 2.74 to 2.88 eV, a spread of 5% of r²SCAN's value."}, "rates": {"about": "Each is log₁₀ of a rate in s⁻¹, as ν exp(−E/kT) with that functional's energy. ν is 5.3 THz, the frequency in a sine-shaped well of the limiting hop's r²SCAN height, length and mass. That leaves out the entropy and the number of equivalent hops, which can add two or more decades, and an error of 0.1 eV is 0.75 decades at 400 °C.", "one pair's passages over the highest saddle": {"100 °C": {"r²SCAN": -26.1, "PBEsol": -25.5, "RPBE": -24.7, "optB86b-vdW": -24.3}, "400 °C": {"r²SCAN": -8.8, "PBEsol": -8.5, "RPBE": -8.0, "optB86b-vdW": -7.8}, "800 °C": {"r²SCAN": -0.8, "PBEsol": -0.6, "RPBE": -0.3, "optB86b-vdW": -0.1}}}, "the lowest form, in r²SCAN": {"form": "The guest is on a site of V, 0.58 Å from its centre. Empty site: V (2.1 Å from the guest).", "guest's nearest atoms' distances, Å": {"N": [2.2, 2.32, 2.32], "V": [2.6, 2.6, 2.63, 2.63, 2.84, 2.84]}, "guest's Bader charge, e": 0.0, "guest's Bader volume, Å³": 16.1, "guest's moment, μB": 0.0, "relaxation volume, Å³": 2.0, "atoms around the guest (x y z from it, Å)": "N -1.04 1.79 0.74; N -1.01 -1.19 -1.72; N 1.53 0.28 -1.72; V 0.64 1.74 1.82; V -1.83 0.31 1.82; V -0.16 -2.57 -0.51; V 2.31 -1.15 -0.52; V 2.25 1.65 -0.50; V -2.56 -1.12 -0.50; N 1.45 -2.52 0.60; V 0.64 -1.11 -2.78; V -2.62 1.70 -0.44; V -0.16 3.12 -0.44; N 1.46 0.31 2.90; N -1.00 -1.10 2.90; V 0.71 1.67 -2.81; V -1.80 0.22 -2.81; V 3.02 0.28 1.73; V -1.75 -2.47 1.73"}, "the highest saddle, in r²SCAN": {"on a hop in which": "an atom of V moves 2.85 Å", "that atom's nearest atoms' distances, Å": {"N": [1.94, 2.07, 2.18, 2.4, 2.44], "V": [2.35, 2.42]}, "guest's nearest atoms' distances, Å": {"N": [2.2, 2.22, 2.45], "V": [2.68, 2.7, 2.71, 2.74, 2.75, 2.77, 2.79, 2.85]}, "guest's Bader charge, e": -0.3, "guest's Bader volume, Å³": 15.9, "guest's moment, μB": 0.0, "relaxation volume, Å³": 2.4, "atoms around the guest (x y z from it, Å)": "N -0.90 1.68 1.11; N 1.72 0.10 -1.40; N -1.07 -1.60 -1.51; V -1.64 0.14 2.11; V -2.43 -1.18 -0.09; V 0.82 -1.36 2.19; V 0.01 -2.72 -0.24; V 0.79 1.56 2.12; V 2.45 -1.27 -0.17; V 0.73 -1.29 -2.37; V 2.42 1.50 -0.15; V -2.46 1.56 -0.09; V -1.64 0.02 -2.46; V 0.00 2.96 -0.10; V 0.84 1.50 -2.46; N 1.59 -2.67 0.96"}, "path": {"about": "Energies here are r²SCAN's with the quicker settings, over form A, which is the lowest with the final ones. These hops can be repeated without end, and each round advances the guest by 4.51 Å along [0 0 1] on average.", "forms": {"A": {"energy, eV": 0.0, "form": "The guest is on a site of V, 0.58 Å from its centre. Empty site: V (2.1 Å from the guest)."}, "B": {"energy, eV": 0.6, "form": "The guest is on a site of V, 0.24 Å from its centre. Empty site: V (3.7 Å from the guest)."}, "C": {"energy, eV": 0.53, "form": "The guest is on a site of V, 0.21 Å from its centre. Empty site: V (4.8 Å from the guest)."}, "D": {"energy, eV": 0.48, "form": "The guest is on a site of V, 0.18 Å from its centre. Empty site: V (4.0 Å from the guest)."}, "E": {"energy, eV": 0.37, "form": "The guest is on a site of V, 0.28 Å from its centre. Empty site: V (2.6 Å from the guest)."}, "F": {"energy, eV": 0.56, "form": "The guest is on a site of V, 0.2 Å from its centre. Empty site: V (5.0 Å from the guest)."}, "G": {"energy, eV": 0.53, "form": "The guest is on a site of V, 0.18 Å from its centre. Empty site: V (3.0 Å from the guest)."}}, "hops": [{"from": "A", "to": "B", "in which": "an atom of V moves 2.73 Å", "top, eV": 2.77}, {"from": "B", "to": "C", "in which": "an atom of V moves 2.65 Å", "top, eV": 2.71}, {"from": "C", "to": "D", "in which": "an atom of V moves 2.85 Å", "top, eV": 2.9}, {"from": "D", "to": "E", "in which": "an atom of V moves 2.89 Å", "top, eV": 2.88}, {"from": "E", "to": "F", "in which": "an atom of V moves 2.83 Å", "top, eV": 2.86}, {"from": "F", "to": "G", "in which": "an atom of V moves 2.72 Å", "top, eV": 2.75}, {"from": "G", "to": "G", "in which": "the guest moves 3.08 Å", "top, eV": 1.43}, {"from": "G", "to": "F", "in which": "an atom of V moves 2.72 Å", "top, eV": 2.75}, {"from": "F", "to": "E", "in which": "an atom of V moves 2.83 Å", "top, eV": 2.86}, {"from": "E", "to": "D", "in which": "an atom of V moves 2.89 Å", "top, eV": 2.88}, {"from": "D", "to": "C", "in which": "an atom of V moves 2.85 Å", "top, eV": 2.9}, {"from": "C", "to": "B", "in which": "an atom of V moves 2.65 Å", "top, eV": 2.71}, {"from": "B", "to": "A", "in which": "an atom of V moves 2.73 Å", "top, eV": 2.77}, {"from": "A", "to": "A", "in which": "the guest moves 1.56 Å", "top, eV": 0.2}]}, "run_times": ["r²SCAN relaxation of the perfect supercell, in our DFT code (108 atoms): 55 s on 16 vCPUs (AMD EPYC).", "r²SCAN single points at the full cutoff, on the fine mesh with a search for lower electronic states, and on the coarse mesh, in our DFT code, 2 runs (107 to 108 atoms): 657 to 684 s each on 16 vCPUs (AMD EPYC).", "single points in PBEsol, RPBE, optB86b-vdW, in our DFT code, 2 runs (107 to 108 atoms): 103 to 105 s each on 8 vCPUs (AMD EPYC).", "relaxations of a reference crystal or molecule in each functional, in our DFT code, 8 runs (1 to 9 atoms): 8 to 49 s each on 8 vCPUs (AMD EPYC).", "a search for forms and paths with the learned potential PET-MAD-S 1.6, which only proposes structures (107 atoms): 651 s on 8 vCPUs (AMD EPYC).", "a stretch of the search for the lowest path, which is many r²SCAN relaxations and elastic bands, in our DFT code (107 atoms): 490 s on one H100.", "r²SCAN single points at the full cutoff, on the fine mesh with a search for lower electronic states, and on the coarse mesh, in our DFT code, 8 runs (107 to 108 atoms): 36 to 60 s each on one H100.", "single points in PBEsol, RPBE, optB86b-vdW, in our DFT code, 2 runs (107 to 108 atoms): 21 to 124 s each on one H100.", "single points in HSE06, in our DFT code (107 atoms): 571 s on one H100.", "a search for single sites' forms with the learned potential PET-MAD-S 1.6, which only proposes structures, 2 runs (107 to 108 atoms): 106 to 533 s each on 4 vCPUs (AMD EPYC).", "r²SCAN relaxations of one site, in our DFT code, 2 runs (107 to 108 atoms): 81 to 436 s each on 8 vCPUs (AMD EPYC)."]}